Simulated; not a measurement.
{"formula": "K4IrO4", "space_group": "C2/m", "property": "altermagnetism and spin splitting", "method": {"name": "r²SCAN", "program": "dft", "known_error": "Its classing of a given order agreed with a second analysis for all 137 antiferromagnets in our tests, so it is as sure as the calculated order and structure."}, "notes": ["These values belong to the calculated collinear order, which may well not be the real one, and another order would have others.", "In the calculated order, spins are opposed in half of the Ir–Ir pairs at 5.55 Å and in all at 6.13 Å. The real crystal's pattern can be another.", "The values leave out spin–orbit coupling.", "The remaining notes are on the crystal's structure and ground state.", "With spin–orbit coupling a gap in r²SCAN is usually too narrow, so it needn't be nearer the real one than the gap without.", "The magnetic orders were compared without spin–orbit coupling, which is strong on Ir, and can change which is lowest.", "r²SCAN can choose the wrong magnetic order, or give one to a crystal that really has none."], "caution": "The crystal's structure or ground state is in some doubt; see the notes after the results.", "structure": {"cell": {"a": 9.13, "b": 6.313, "c": 6.134, "beta": 105.58}, "sites": [["K", "4i", 0.192, 0, 0.586], ["K", "4i", 0.3783, 0, 0.1382], ["Ir", "2a", 0, 0, 0], ["O", "8j", 0.1102, 0.2137, 0.1993]], "relaxed_in": "r²SCAN", "starting_structure": "a calculated one from the Materials Project"}, "values": {"is_altermagnet": false, "largest_spin_moment_within_a_sphere_μB": 1.17}, "ground_state": {"method": "r²SCAN", "program": "dft", "energy_above_hull_meV_per_atom": 0, "magnetic_order": "antiferromagnetic"}, "notes_on_the_results": {"notes": ["It isn't an altermagnet, since a translation takes one spin's atoms to the other's, which makes the two spins' bands the same at every k-point. None of the orders that were searched is one.", "The remaining notes are on the crystal's structure and ground state.", "Without a U, the gap in r²SCAN of a compound with moments on an open d shell can be several times too narrow."]}}